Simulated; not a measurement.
{"property": "core-level binding energies and their shifts (XPS)", "surface": "hydroxylated anatase TiO₂(001), with 4.7 terminal OH per nm²", "species": "MeSH (methanethiol), adsorbed whole. Its S is bonded to 1 Ti of the surface.", "structure_from": "r²SCAN+rVV10 in our DFT code relaxed it, after a search with a learned potential. It's the lowest structure found in which the adsorbate stays whole, and its reactions, which may lead lower, weren't searched for. In that functional it lies at -0.60 eV from the clean slab and the free adsorbate.", "series": ["Core levels after adsorption of H2S and the thiols, RSH, on hydroxylated anatase TiO₂(001), with 4.7 terminal OH per nm², changing the group R", "Core levels after adsorption of MeSH on hydroxylated crystalline oxides, changing the oxide"], "slab": "The slab was cut from the bulk crystal, with 4 trilayers, of which the lowest 2 are held. Split water has opened every third row of its Ti–O–Ti bridges, at places that were sought with the learned potential PET-MAD and ranked in r²SCAN+rVV10. Its back has the same ending, which is held too. Here its cell has 16 H, 78 O, 36 Ti, C and S in all, on 1.28 nm², which makes 0.78 of the added species per nm². The spacing of the opened rows is this cell's, and the slab leaves out the real clean face's reconstruction. One OH in six gives no hydrogen bond.", "definition": "A binding energy is the energy that takes one electron out of that atom's core shell, with the other electrons relaxed and the nuclei held, as in the main line of an X-ray photoelectron spectrum (XPS). It counts from the clean face's vacuum level, with the substrate's own lines held where they are on the clean face, as spectra are aligned in practice. A measured spectrum counts from the sample's Fermi level, and so lies several eV lower, so it's the distances between the lines here, the substrate's included, that compare with one. A shift is this line less the other, so that a positive one is a higher binding energy. Its initial-state part is the change in the depth of the shell's Kohn–Sham level without a hole, and its final-state part is the rest, which is negative where the hole is better screened. Satellites, multiplets and vibrations are left out.", "method": "Plane-wave PAW DFT in VASP 6.6.1, in r²SCAN, HSE06 and PBEsol, all on that one structure, with a cutoff of 450 eV, real-space projectors, Gaussian smearing of 0.05 eV, a shifted 2×2 mesh, and the Coulomb kernel cut off across the vacuum. The PAW files are H, O, Ti_sv, C and S_GW. Each energy is the difference of two self-consistent total energies, with and without the hole (ΔSCF). The hole is spherical and has no spin, and the rest of the core is frozen. The runs have no spin. The electron leaves the slab. Our own classical correction turns the thin slab, with a hole in every cell, into a thick solid with one hole. It treats the hole as a charge in a layered dielectric (after Komsa and Pasquarello, Phys. Rev. Lett. 110, 095505, 2013), whose permittivity is the slab's own answer to a field in r²SCAN. With a hole the bands' fillings are held, with few or no empty bands, so VASP's warnings of too few bands and of their order are expected. The energy is minimised until a step gains under 3 meV, or for at most 16 steps (twice, if those still gain over 30), in PBEsol from the ground state's orbitals, and then in each other functional from the last one's. That aims at the state which grows out of the ground state, though where the hole pulls an empty level down, electrons can drift into it. HSE06 took one point of that mesh, plus r²SCAN's change from there to the whole mesh. Charges are Bader's, from critic2, and count the hole's own. They're only a rough guide to a shift, since a hole makes its atom's basin swell, and the border between two atoms of one element moves easily. So a species' gain of Bader electrons overstates what the hole draws from the slab, most of all where its atom is bonded to the surface. A bond here is a distance within about 0.4 Å of the sum of two covalent radii.", "scale": "The calculation gives only differences, so each functional is made to match one measured line of each element, which no shift depends on: S 2p3/2 at 170.2 eV in H2S gas (as given by Jolly, 1980); C 1s at 290.84 eV in CH4 gas (as given by Wang and Chong, 2025); Ti 2p3/2 at 453.8 eV from the Fermi level in titanium (as given by the X-Ray Data Booklet), with HSE06 made to match r²SCAN on TiCl4 gas instead; O 1s at 539.9 eV in H2O gas (as given by Ozaki et al., 2016). ", "known_errors": "Our lab check was on OH, water and small molecules on oxides, half of them on TiO₂. r²SCAN missed 14 measured shifts between two lines of one element in one sample by 0.30 eV on average, or 11% of their mean size (HSE06 by 0.31 eV and PBEsol by 0.29 eV), and by 1.1 at most, and had the right sign in 14 of the 14 of 0.2 eV or more. It missed 4 distances between lines of unlike elements by 0.34 eV on average, or 0.16% (HSE06 by 0.26 eV and PBEsol by 0.53 eV), and by 0.5 at most. That met our own marks. It had no case like this one, with such a species on this sort of substrate, so these values' errors may be larger. A transition metal's own line in a compound is less sure: r²SCAN missed 6 measured shifts of Ti, Cr, Fe and Co between gases by 0.45 eV on average, or 18% (HSE06 by 0.30 eV). The scale of Ti is set in a metallic crystal, and carries over to other materials less well. On such scales r²SCAN's binding energies of gases were off from measurements by -0.1 to +0.1 eV for Sn, -1.2 to -0.3 eV for Ti, -1.1 to -0.3 eV for Cr, +0.3 to +0.4 eV for Fe and +0.2 to +0.9 eV for Co (at most 0.3%), and no other element was tested. A distance between such a line and another element's has that error too, and shifts between like compounds should be surer. On the molecules by which we chose the PAW files, r²SCAN's shifts differed on average from those of all-electron PySCF, whose whole core relaxes, by 0.29 eV for S (6%; 6 molecules; 0.05 eV in the final-state part alone), 0.05 eV for C (1%; 10 molecules; 0.03 eV in the final-state part alone), 0.09 eV for Ti (3%; 3 molecules; 0.10 eV in the final-state part alone) and 0.03 eV for O (2%; 8 molecules; 0.05 eV in the final-state part alone). In tests on a few insulators and semiconductors, a line moved by 0.03 eV on average and 0.16 at most with the holes twice as far apart, at the same coverage (21 holes, in PBEsol); by 0.03 eV on average and 0.10 at most with a thicker slab (9 holes, in PBEsol); by 0.01 eV on average and 0.08 at most with a finer k-mesh (15 holes, in PBEsol); by 0.03 eV on average and 0.13 at most with a cutoff of 600 eV and exact projectors (9 holes, in r²SCAN). Between our thin slabs of one compound, the distance of the substrate's own lines from each other varies by up to about 0.4 eV (0.7 in SrTiO₃). No shift of a surface species from a free molecule was checked against measurements, and such a one also has the error of the face's vacuum level. The lines are for this coverage, and include the field of the species in the other cells. In three PBEsol tests outside metals, a quarter of the coverage moved a line by 0.14 to 0.37 eV, or 14 to 27% of the species' change to the vacuum level. A line also depends on its structure: bonds 0.02 Å shorter moved one molecule's Hf 4f by 0.22 eV.", "substrate": {"about": "Its own lines are of a hole on one atom near the clean slab's middle, which is only 5 Å under its outermost atoms, moved by their initial-state shifts to the mean of that element's atoms there.", "binding_energy_eV": {"Ti 2p3/2": {"r²SCAN": 463.5, "HSE06": 463.84, "PBEsol": 463.03}, "O 1s": {"r²SCAN": 535.65, "HSE06": 535.76, "PBEsol": 535.69}}, "standard_deviation_of_those_atoms'_levels_in_r²SCAN_eV": {"Ti": 0.06, "O": 0.12}, "electronic_permittivity_in_the_slab's_middle_in_r²SCAN": 5.7, "change_of_the_vacuum_level_from_the_clean_face's_in_r²SCAN_eV": -0.38}, "lines": [{"line": "S 2p3/2", "atom": "S1", "which_is": "S in MeSH, bonded to H and C, and to Ti of the surface", "atoms_like_it_with_itself": 1, "bond_lengths_ang": {"H": [1.34], "C": [1.81], "surface Ti": [2.71]}, "height_over_the_clean_face's_outermost_heavy_atom_ang": 1.1, "binding_energy_eV": {"r²SCAN": 169.23, "HSE06": 169.31, "PBEsol": 169.19}, "shifts": [{"from": "free MeSH's S bonded to H and C", "eV": {"r²SCAN": -0.23, "HSE06": -0.16, "PBEsol": -0.31}, "initial-state_part_in_r²SCAN_eV": 1.54, "final-state_part_in_r²SCAN_eV": -1.77}], "in_r²SCAN": {"bader_charge_without_and_with_the_hole_e": [0.11, -0.02], "species'_gain_of_bader_electrons_with_the_hole": 0.2, "correction_for_the_hole's_images_already_included_eV": 2.71}}, {"line": "C 1s", "atom": "C2", "which_is": "C in MeSH, bonded to 3 H and S", "atoms_like_it_with_itself": 1, "bond_lengths_ang": {"H": [1.09, 1.09, 1.09], "S": [1.81]}, "height_over_the_clean_face's_outermost_heavy_atom_ang": 1.6, "binding_energy_eV": {"r²SCAN": 290.82, "HSE06": 290.87, "PBEsol": 290.74}, "shifts": [{"from": "free MeSH's C bonded to 3 H and S", "eV": {"r²SCAN": -0.79, "HSE06": -0.72, "PBEsol": -0.86}, "initial-state_part_in_r²SCAN_eV": 0.68, "final-state_part_in_r²SCAN_eV": -1.47}], "in_r²SCAN": {"bader_charge_without_and_with_the_hole_e": [-0.08, -1.13], "species'_gain_of_bader_electrons_with_the_hole": 0.16, "correction_for_the_hole's_images_already_included_eV": 2.77}}, {"line": "Ti 2p3/2", "atom": "Ti3", "which_is": "surface Ti bonded to 5 O, and to S of the species", "atoms_like_it_with_itself": 1, "bond_lengths_ang": {"O": [1.82, 1.87, 1.9, 1.95, 1.98], "species S": [2.71]}, "height_over_the_clean_face's_outermost_heavy_atom_ang": -1.6, "binding_energy_eV": {"r²SCAN": 463.3, "HSE06": 463.56, "PBEsol": 462.87}, "shifts": [{"from": "the substrate's own line", "eV": {"r²SCAN": -0.2, "HSE06": -0.28, "PBEsol": -0.16}, "initial-state_part_in_r²SCAN_eV": -0.27, "final-state_part_in_r²SCAN_eV": 0.07}], "in_r²SCAN": {"bader_charge_without_and_with_the_hole_e": [2.29, 2.07], "correction_for_the_hole's_images_already_included_eV": 2.36}}], "agreement_of_the_functionals": {"shifts_whose_sign_they_agree_on": 3, "shifts_whose_sign_they_disagree_on": 0, "their_mean_span": "0.14 eV, or 34% of the shifts' mean size"}, "clean_face's_top_atoms'_binding_energies_in_r²SCAN_eV": ["Ti bonded to 5 O, 1.7 Å deep: 463.21"], "structure": {"about": "In Å, with z along the outward normal. The atoms with lines are numbered, and the rest of the species and the slab's nearest atoms follow.", "cell_ang": [[11.325, 0.0, 0.0], [0.0, 11.325, 0.0], [0.0, 0.0, 24.0]], "atoms": ["S1 0.00 0.00 0.00", "C2 0.86 1.51 0.50", "Ti3 -0.58 0.01 -2.65", "H 1.68 1.74 -0.18", "H 0.12 2.31 0.45", "H 1.22 1.40 1.52", "H 1.05 -0.84 -0.06", "O -0.71 -1.72 -2.07", "O -0.70 1.81 -2.17", "O 1.28 0.03 -3.08", "O -2.47 0.04 -3.11", "O -0.59 0.01 -4.63", "O 3.13 1.69 -1.97", "O -0.80 4.44 -1.03", "H -1.65 4.40 -0.59", "O 3.19 -1.60 -1.98", "Ti 1.26 0.03 -5.06", "Ti -2.45 0.03 -5.06", "Ti 3.17 3.39 -2.58", "O 3.38 4.41 -1.14", "Ti -0.62 3.48 -2.64", "Ti -0.60 -3.40 -2.63", "Ti 3.19 0.04 -2.76", "O 1.26 3.74 -3.00"]}, "run_times": ["the ground state of a slab in VASP, in PBEsol and then r²SCAN, with its answer to a field (132 atoms): 1,736 s on 16 vCPUs (AMD EPYC).", "the ground state of a slab in VASP, in PBEsol and then r²SCAN and then HSE06 (132 atoms): 2,748 s on 16 vCPUs (Intel Xeon).", "a core hole of a slab in VASP, in PBEsol and then r²SCAN, 3 runs (132 atoms): 643 to 1,027 s each on 16 vCPUs (AMD EPYC).", "a core hole of a slab in VASP, in PBEsol and then r²SCAN and then HSE06, 3 runs (132 atoms): 2,089 to 2,786 s each on 16 vCPUs (AMD EPYC, Intel Xeon)."]}